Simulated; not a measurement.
{"formula": "Ag2IrCl8", "space_group": "C2/m", "property": "band gap", "method": {"name": "HSE06, without phonons or spin–orbit coupling", "program": "The DFT code (and the DFT code for the ground state's spin–orbit coupling)", "known_error": "In our one test on a magnet of a 4d or 5d metal HSE06's gap was about 2 eV wider than the measured one, and in 44 magnetic insulators of 3d metals it missed by 0.7 eV on average."}, "notes": ["The least direct gap is taken within one spin.", "HSE06's band edges were sought on its k-mesh, at points where the ground state's bands lie at or near their edges, and where its own levels pointed to a narrower gap. So a place that symmetry doesn't fix is usually taken from those bands, and is only rough.", "HSE06 with spin–orbit coupling isn't set up here for magnets.", "Spin–orbit coupling, which is left out, may change this gap.", "An atomic sphere holds only a third to three quarters of a 4d or 5d ion's spin.", "Coordinates of k are in the reciprocal axes of the conventional cell.", "The remaining notes are on the crystal's structure and ground state.", "The ground state's two gaps alone don't show whether spin–orbit coupling has inverted the bands.", "The magnetic orders were compared without spin–orbit coupling, which is strong on Ir, and can change which is lowest.", "r²SCAN+rVV10 can choose the wrong magnetic order, or give one to a crystal that really has none."], "caution": "The crystal's structure or ground state is in some doubt; see the notes after the results.", "values": {"band_gap_eV": 0.95, "gap_type": "indirect", "valence_top_at": "near k = (0, 0.46, 0.5)", "conduction_bottom_at": "Γ", "least_direct_gap_eV": 1.04, "least_direct_gap_at": "near k = (0, 0.38, 0.5)", "band_gap_with_spin_orbit_eV": null, "sizes_of_the_largest_moments_within_atomic_spheres_μB": {"Ir": 0.57}}, "structure": {"cell": {"a": 10.374, "b": 9.064, "c": 6.66, "beta": 113.41}, "sites": [["Ag", "4i", 0.1536, 0, 0.5791], ["Ir", "2a", 0, 0, 0], ["Cl", "4i", 0.2268, 0, 0.2688], ["Cl", "4i", 0.3963, 0, 0.8693], ["Cl", "8j", 0.0646, 0.178, 0.8048]], "relaxed_in": "r²SCAN+rVV10", "starting_structure": "a calculated one from the Alexandria database"}, "ground_state": {"method": "r²SCAN+rVV10", "program": "The DFT code, and the DFT code for spin–orbit coupling, in r²SCAN's locally collinear form", "energy_above_hull_meV_per_atom": 87, "band_gap_eV": 0.06, "band_gap_with_spin_orbit_eV": 0.21, "magnetic_order": "ferromagnetic", "kind_of_order_is_decided_in_this_method": false}, "notes_on_the_results": {"notes": ["Both edges belong to the minority spin.", "The remaining notes are on the crystal's structure and ground state.", "The magnetic order is undecided, since the lowest states are too close to rank with confidence.", "The two runs' gaps are 0.21 eV with the coupling and 0.07 eV without it. The gap with the coupling is given as it stands, so its difference from the ground state's own gap includes the change of PAW data. The spins' common axis was held where it started, and another may be lower in energy.", "With spin–orbit coupling, Ir's spin density can point many ways within each atom, and r²SCAN has no unique form for that. The run with it takes the locally collinear form, which follows the spin's direction at each point. The gap and Ir's spin can depend strongly on that choice, and on the code. The projected form, which is the DFT code's default and takes only the spin along one axis, tends to give narrower gaps, and the multicollinear form wider ones. None is known to be the most accurate."]}, "run_times": {"this_property": ["HSE06 single point with band energies, 3 runs (11 atoms, 36 k-points, bands at 7 k-points, spin-polarised): 27 to 37 s each on 16 vCPUs (Intel Xeon), summing to 98 s.", "PBEsol+U single point, 2 runs (11 atoms, 12 k-points, spin-polarised): 6 to 7 s each on 4 vCPUs (Intel Xeon).", "PBEsol+U search for the lowest filling of the orbitals (11 atoms, 12 k-points, spin-polarised, light settings): 69 s on 4 vCPUs (Intel Xeon).", "Together these used 32 vCPU-minutes."]}}